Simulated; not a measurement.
{"formula": "Ag8OF6", "space_group": "R-3", "property": "electronic permittivity and Born charges", "method": {"name": "HSE06 perturbation theory, with the ions held, on the structure from r²SCAN", "program": "dft", "known_error": "In our tests of HSE06 on 19 crystals without moments, the electronic permittivity was typically 2% from the measured one, and at worst 35% too low."}, "notes": ["HSE06, or a U, can also open a gap in a crystal that is really a metal, and an insulator's response then doesn't apply to it.", "The indices and the reflectance, at normal incidence, hold well below the gap and above the vibrations, and the polarisability is by Clausius and Mossotti's relation. A single permittivity is a mean over directions, and the single index and the reflectance follow from the mean electronic permittivity. The principal indices are listed lowest first, and the birefringence is their spread.", "Tensors have x along a and y in the plane of a and b, and a Born tensor is that of the atom at its site's listed position, with a row for each direction of the field. An element's sites are numbered in the structure's order.", "The structure's stability wasn't tested in HSE06.", "The remaining notes are on the crystal's structure and ground state.", "r²SCAN puts Cu's and Ag's filled d levels too high, so such a compound's gap is typically 1 to 2 eV too narrow, and can close."], "caution": "Some of these results are doubtful; see the notes after them.", "values": {"electronic_permittivity": 4.57, "refractive_index": 2.14, "principal_refractive_indices": [2.1, 2.1, 2.209], "birefringence": 0.109, "reflectance_below_the_gap": 0.131, "electronic_polarisability_Å3_per_formula_unit": 29.1, "electronic_permittivity_tensor": [[4.41, 0, 0], [0, 4.41, 0], [0, 0, 4.88]], "born_charges_e": [{"site": "Ag1", "mean": 1.47, "tensor": [[1.61, 0.05, 0], [-0.05, 1.61, 0], [0, 0, 1.2]]}, {"site": "Ag2", "mean": 1.17, "tensor": [[0.97, -0.09, -0.18], [-0.12, 1.3, 0.37], [-0.34, 0.56, 1.23]]}, {"site": "O", "mean": -1.64, "tensor": [[-1.27, 0.29, 0], [-0.29, -1.27, 0], [0, 0, -2.37]]}, {"site": "F", "mean": -1.39, "tensor": [[-1.34, 0.04, -0.28], [0.19, -1.58, 0.2], [-0.34, 0.22, -1.24]]}]}, "structure": {"cell": {"a": 8.66, "c": 10.352}, "sites": [["Ag", "6c", 0, 0, 0.3573], ["Ag", "18f", 0.014, 0.2067, 0.1382], ["O", "3a", 0, 0, 0], ["F", "18f", 0.0169, 0.2708, 0.6132]], "relaxed_in": "r²SCAN", "starting_structure": "a calculated one from the Alexandria database"}, "ground_state": {"method": "r²SCAN", "program": "dft", "energy_above_hull_meV_per_atom": 32, "magnetic_order": "none"}, "notes_on_the_results": {"notes": ["The crystal has no gap in r²SCAN, and a separate run found one of 0.72 eV in HSE06.", "Where the gap without exact exchange is narrow or closed, as it is here, HSE06's electronic permittivity can be far off."]}, "run_times": {"this_property": ["HSE06 single point (15 atoms, 54 k-points): 26 s on 16 vCPUs (AMD EPYC).", "HSE06 DFPT permittivity and Born charges with their ground state (15 atoms, 54 k-points): 13 min on 32 vCPUs (AMD EPYC).", "Together these used 7.1 vCPU-hours."]}}